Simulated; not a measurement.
{"formula": "Ba3Ti2O6", "space_group": "I4/mmm", "property": "phonon-limited electrical resistivity", "method": {"name": "An attempt at harmonic phonons and their coupling to the electrons by linear response in r²SCAN, without spin–orbit coupling, and then at the Boltzmann equation, whose result our own script scales to the converged plasma energy", "program": "dft"}, "notes": ["The DFT code relaxed the crystal again in r²SCAN, where its volume is the same. Linear response gave its harmonic phonons and their coupling to the electrons, on a mesh that stands for a supercell 12 Å wide. The electrons' smearing of 0.4 eV, with which the phonons were calculated, can hide a weak charge-density wave. For the sums over the Fermi surface, the phonons and their coupling were interpolated onto a much denser mesh."], "caution": "Some of these results are doubtful; see the notes after them.", "values": {"resistivity_300K_microohm_cm": null}, "structure": {"cell": {"a": 3.987, "c": 21.739}, "sites": [["Ba", "2a", 0, 0, 0], ["Ba", "4e", 0, 0, 0.1826], ["Ti", "4e", 0, 0, 0.3995], ["O", "4e", 0, 0, 0.3111], ["O", "8g", 0, 0.5, 0.0931]], "relaxed_in": "r²SCAN", "starting_structure": "a calculated one from the Alexandria database"}, "ground_state": {"method": "r²SCAN", "program": "dft", "energy_above_hull_meV_per_atom": 48, "magnetic_order": "none"}, "notes_on_the_results": {"notes": ["No value is given. Along one direction its plasma energy is only 0.079 eV, so it hardly conducts that way, and the Boltzmann equation is unsure there.", "The run's numbers follow all the same. They may be far off.", "By the Boltzmann equation, phonons give a perfect crystal 66.0 μΩ cm at 300 K, as the inverse of its mean conductivity. It is 44.0 in the plane of a and b, and 44875 along c.", "Carriers, in r²SCAN: a plasma energy of 2.22 eV, 0.23 states per eV per atom at the Fermi level, and a root mean square speed of 0.36 × 10⁶ m/s. The plasma energy is a root mean square over directions. It is 2.72 in the plane of a and b, and 0.0790 along c. The density of states is averaged over much less than 0.1 eV, and a mean over that range differs from it.", "Scattering: λ = 0.30, and λ_tr = 0.31 with each collision counted by how much it turns the current. Half of λ_tr comes from phonons under 30.4 meV. The lifetime, by Drude's formula, is 15.0 fs.", "In μΩ cm, the resistivity is 1207 λ_tr over the square of the plasma energy in eV, times 0.86 for how fully 300 K excites the phonons, and times 0.99 for the rest: the current favours the states that scatter least, and the bands change within kT of the Fermi level. With only the temperature and the phonons' excitation changed, as in Ziman's formula, it rises by 0.423% per K at 300 K, and falls to 6.20 μΩ cm at 77 K, where that formula errs high. Half of the resistivity at 77 K comes from phonons under 14.6 meV.", "The mean free path, weighted by the current, is 5.64 nm. A square wire 8 nm wide along a, the best of three directions at right angles, would have 55.5 μΩ cm, if its walls scatter every electron diffusely. Wires in other directions may differ: in our two tests on cubic metals, they gave up to 7% more in NiAl, and about twice as much in ReO₃.", "By Drude's formula, the resistivity is scaled from the plasma energy on the Fermi surface's mesh to the converged one. The mean free path isn't scaled, and its change with the mesh isn't given. With an eighth of the points on the mesh for the Fermi surface, the resistivity comes out 1% lower, and the wire's differs by 1%. The full mesh's density of states is within 3% of the converged one. The phonons' own mesh wasn't refined. The phonons were calculated directly at none of the wavevectors that would double the primitive cell, so an instability there could be missed."], "on_the_method": {"known_error": "In our tests it gave 0.35 to 1.6 times the measured resistivities of 37 compounds, and typically 0.85 times. Those runs had passed the checks that this one failed."}}, "run_times": {"this_property": ["r²SCAN single point, 2 runs (11 atoms): 6 s (64 k-points) and 13 s (675 k-points) on 4 vCPUs (AMD EPYC).", "r²SCAN relaxation (11 atoms, 256 k-points, 5 steps): 8 s on 16 vCPUs (Intel Xeon).", "r²SCAN DFPT electron–phonon coupling with its ground state, Boltzmann resistivity and Eliashberg equations (11 atoms, 243 k-points, 9-point q-mesh, 4,608-point fine k- and q-mesh): 44 min on 60 vCPUs (Intel Xeon).", "Together these used 44 vCPU-hours."]}}